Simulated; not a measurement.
{"formula": "CrMnRhZn", "space_group": "F-43m", "property": "plasma frequency and Fermi velocity", "method": {"name": "r²SCAN", "program": "The DFT code and BoltzTraP2 26.3.1", "known_error": "In our tests on 28 metals, its plasma frequencies missed the measured ones by 13% in the median and were mostly too high, most of all in the magnets Fe and FeSn, at 1.7 and 2.6 times the measured."}, "notes": ["BoltzTraP2 interpolated the bands from 120 irreducible k-points. The sums over the Fermi surface are at 300 K, without spin–orbit coupling. The plasma frequency is Drude's, unscreened. All electrons are taken to have one mean free path λ, which isn't calculated. Correlations that make electrons heavier are left out.", "These are the figures of the magnetic order that is given, and can change much with that order.", "The remaining notes are on the crystal's structure and ground state.", "r²SCAN puts the magnetic metals Cr, Fe and Co too low in energy beside many of their compounds, so one that has been made can seem unstable, most of all where that element is among its competing phases.", "r²SCAN can give a metal moments that are too large, or that the real one lacks, and can choose the wrong order."], "structure": {"cell": {"a": 6.053}, "sites": [["Cr", "4a", 0, 0, 0], ["Mn", "4c", 0.25, 0.25, 0.25], ["Rh", "4b", 0.5, 0.5, 0.5], ["Zn", "4d", 0.75, 0.75, 0.75]], "relaxed_in": "r²SCAN", "starting_structure": "a calculated one from the Alexandria database"}, "values": {"plasma_frequency_eV": 4.68, "rms_fermi_velocity_1e5_m_per_s": 5.77, "resistivity_times_mean_free_path_1e-16_ohm_m2": 13.3, "spin_polarisation_of_current_percent": 54}, "ground_state": {"method": "r²SCAN", "program": "dft", "energy_above_hull_meV_per_atom": 25, "magnetic_order": "ferrimagnetic"}, "notes_on_the_results": {"notes": ["The mean plasma frequency is 4.10 eV for the majority spin and 2.24 eV for the minority spin, which add in squares. In these sums the two spins have 0.26 and 0.08 states per eV and atom, with root-mean-square velocities of 5.83 and 5.60 × 10⁵ m/s. With one relaxation time, the current's spin polarisation is 54%, in favour of the majority spin."]}, "run_times": {"this_property": ["r²SCAN single point with band energies, 3 runs (4 atoms, 16×16×16 k-mesh, spin-polarised): from 22 s (bands at 56 k-points) to 55 s (bands at 320 k-points) on 4 vCPUs (Intel Xeon), summing to 1.9 min.", "BoltzTraP2, band interpolation and Boltzmann transport, 2 runs (4 atoms, 7 bands): 20 s (120 irreducible k-points) and 23 s (56 irreducible k-points) on 4 vCPUs (AMD EPYC).", "Together these used 10 vCPU-minutes."]}}